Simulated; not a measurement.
{"formula": "TiO", "space_group": "P1", "property": "Bader charges", "method": {"name": "r²SCAN+U (U = 1.4 eV on Ti), with Bader's analysis of the density", "program": "our DFT code", "known_error": "In our tests on over 100 crystals, our DFT code's and VASP's mean charges of an element differed by 0.01 e in the median, and by about 0.3 e at most, in perchlorates, where our DFT code's match a calculation with all the electrons."}, "notes": ["Sites are numbered by element in the order of the structure's list, and are given only where an element's atoms differ by 0.05 e or more.", "A Bader charge is not an oxidation state: in a salt it's usually smaller, and in an alloy it also counts how the atoms share the space.", "Our own script averages the atoms' charges, and gives any maximum of the density on a bond between two like atoms of a non-metal or metalloid to those atoms.", "Electrons between the atoms, as in an electride, count as an atom's unless the density has a maximum there.", "The remaining notes are on the crystal's structure and ground state.", "r²SCAN+U can choose the wrong magnetic order, or give one to a crystal that really has none.", "A U can give moments to a compound with one d electron that really has none, as it does the metal SrVO₃, and VO₂, whose ions really pair."], "caution": "The crystal's structure or ground state is in some doubt; see the notes after the results.", "structure": {"cell": {"a": 4.998, "b": 5.416, "c": 5.777, "alpha": 74.74, "beta": 89.94, "gamma": 82.05}, "sites": [["Ti", "1a", 0, 0, 0], ["Ti", "1a", 0.0032, 0.9979, 0.5053], ["Ti", "1a", 0.1023, 0.466, 0.6346], ["Ti", "1a", 0.1008, 0.467, 0.1377], ["Ti", "1a", 0.5373, -0.0008, 0.7481], ["Ti", "1a", 0.5882, 0.4901, 0.3754], ["Ti", "1a", 0.5998, 0.4594, 0.894], ["O", "1a", 0.2036, 0.7292, 0.321], ["O", "1a", 0.2247, 0.7354, 0.8171], ["O", "1a", 0.3044, 0.2152, 0.9453], ["O", "1a", 0.3101, 0.2227, 0.4467], ["O", "1a", 0.7347, 0.7243, 0.5858], ["O", "1a", 0.7382, 0.7316, 0.0545], ["O", "1a", 0.8016, 0.2211, 0.2037]], "relaxed_in": "r²SCAN+U (U = 1.4 eV on Ti)", "starting_structure": "a calculated one from the Open Quantum Materials Database"}, "values": {"mean_charges_e": {"Ti": 1.4, "O": -1.4}, "charges_of_unlike_sites_e": {"Ti1": 1.46, "Ti2": 1.47, "Ti3": 1.27, "Ti4": 1.53, "Ti5": 1.39, "Ti6": 1.39, "Ti7": 1.25}, "mean_basin_volumes_Å3": {"Ti": 10.2, "O": 11.2}}, "ground_state": {"method": "r²SCAN+U", "program": "our DFT code", "energy_above_hull_meV_per_atom": 96, "magnetic_order": "ferrimagnetic"}, "notes_on_the_results": {"notes": ["The remaining notes are on the crystal's structure and ground state.", "Another structure of this formula, one from the Materials Project in space group P-62m, lies 83 meV per atom below the crystal.", "The lowest calculated mixture of competing phases rests on the fitted energy of Ti, with which that metal's compounds are usually off by 0.1 eV for each of its atoms, and seldom by over 0.3. Alloys and other metal-rich compounds of Ti are left out in r²SCAN+U, and one of them might lower the mixture.", "The crystal comes out as a metal with its U, which suits insulators: a U favours moments, and an order of charges or orbitals that would open a gap can be missed."]}, "run_times": {"this_property": ["Our DFT code, r²SCAN+U single point with Bader charges (14 atoms, 768 k-points, spin-polarised): 4.3 min on 16 vCPUs (Intel Xeon)."]}}